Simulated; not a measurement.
{"series": "The residual resistivity of W (bcc) with P on sites of W", "what_changes": "their number", "about": "These values are gathered from the members' own records, and the series may have further members that aren't given here. A pair of members is compared in the methods that have both. The methods disagree on it if two put it in opposite orders, each by more than any stated margin, and it's otherwise too close to tell if one is within that margin. Signs are counted likewise. A percentage is null where the mean size is within the margin. Agreement between methods doesn't show that they're right.", "quantities": [{"quantity": "the residual resistivity, in µΩ·cm", "methods_and_checks": ["The Kubo–Greenwood formula on plane-wave DFT in VASP, with our own extrapolation from an added scattering rate η to none, in three random supercells of about 200 sites, with their atoms at rest after relaxations by a learned potential and then PBEsol. The cells' scatter leaves a value unsure by several per cent or more, in all the methods alike, so close members' order is unsure. We didn't calculate whether a crystal would hold so much disorder. We compared about 680 of our results with about 3 defects for each 100 sites, in PBEsol, with the dilute limit by another method and program, which they needn't match exactly. In hosts with ample carriers, about 530 defects with no spin gave a median of 0.99 times that limit, with four fifths between 0.78 and 1.22 times, and all between 0.3 and 2.5. Another 70 weak scatterers, whose limit is under 5 µΩ·cm, gave 0.8 to 2.3 times, and 34 that were run with spin 0.2 to 1.9. In semimetals and other hosts with few carriers, 46 gave 0.1 to 3.3 times. That leaves out the cases that we call unresolved and ten whose guests lay in another place, and no larger amount was compared. The functionals share these errors, so their spread is no bound on them. This method narrowly passed its lab check on crystals. r²SCAN (or PBEsol, for three with moments) was off by a factor of 1.32 on average, where our limit for passing is 1.35, against the measured residual resistivities of 21 crystals with 2 to 26% of vacancies or solutes. It gave 0.6 to 1.3 times the measured value, but 3.5 times for one nitride whose perfect crystal is unstable. It put in the right order all ten pairs that differ only in amount, and whose measured values differ by over 20%. None had interstitials or exchanged atoms, and none was of NiAl, TiN, Ru, Mo, Rh or Ir."], "members": [{"member": "3.0 for each 100 of all its sites", "note": "Spin–orbit coupling, which these values lack, raised the resistivity of a lone defect of their sort by 45% in our other runs.", "r²SCAN": 31.9, "PBEsol": 29.7, "LDA": 28.6}, {"member": "6.0 for each 100 of all its sites", "note": "Spin–orbit coupling, which these values lack, raised the resistivity of a lone defect of their sort by 45% in our other runs.", "r²SCAN": 64.5, "PBEsol": 59.5, "LDA": 57.4}, {"member": "12.0 for each 100 of all its sites", "note": "Spin–orbit coupling, which these values lack, raised the resistivity of a lone defect of their sort by 45% in our other runs.", "r²SCAN": 108.0, "PBEsol": 104.0, "LDA": 101.0}], "agreement": {"margin": 2.0, "all methods": {"on_each_member's_sign": {"agree": 3, "disagree": 0}, "on_each_pair's_order": {"agree": 3, "disagree": 0}}, "PBEsol against r²SCAN": {"on_each_member's_sign": {"agree": 3, "disagree": 0}, "on_each_pair's_order": {"agree": 3, "disagree": 0}, "mean_difference": -3.73, "mean_absolute_difference_as_percent_of_the_mean_size": 5.5, "mean_absolute_difference_in_changes_between_members_as_percent_of_their_mean_size": 3.7}, "LDA against r²SCAN": {"on_each_member's_sign": {"agree": 3, "disagree": 0}, "on_each_pair's_order": {"agree": 3, "disagree": 0}, "mean_difference": -5.8, "mean_absolute_difference_as_percent_of_the_mean_size": 8.5, "mean_absolute_difference_in_changes_between_members_as_percent_of_their_mean_size": 5.0}}}]}